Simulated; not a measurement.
{"formula": "SrDy2Al2O7", "space_group": "I4/mmm", "property": "Bader charges", "method": {"name": "r²SCAN, with Bader's analysis of the density", "program": "our DFT code", "known_error": "In our tests on ten compounds of lanthanides with 4f in the core, our DFT code's charge on the lanthanide was 0.03 to 0.08 e higher than VASP's, and no other element's differed by more."}, "notes": ["Sites are numbered by element in the order of the structure's list, and are given only where an element's atoms differ by 0.05 e or more.", "A Bader charge is not an oxidation state: in a salt it's usually smaller, and in an alloy it also counts how the atoms share the space.", "Our own script averages the atoms' charges, and gives any maximum of the density on a bond between two like atoms of a non-metal or metalloid to those atoms.", "The remaining notes are on the crystal's structure and ground state.", "Dy is calculated as trivalent, with its 4f electrons held in the core, so their moment and levels are left out. Its PAW file is pslibrary's, regenerated with an added f projector that was set by agreement with VASP.", "The gap in r²SCAN is usually too narrow, but the 4f levels that are left out, above all Pr's and Tb's, can really lie inside a wide gap, and make the real one narrower still."], "values": {"mean_charges_e": {"Sr": 1.6, "Dy": 2.17, "Al": 2.59, "O": -1.59}, "charges_of_unlike_sites_e": {"O1": -1.65, "O2": -1.51, "O3": -1.61}, "mean_basin_volumes_Å3": {"Sr": 14.6, "Dy": 13.1, "Al": 3.1, "O": 12.2}}, "structure": {"cell": {"a": 3.689, "c": 19.473}, "sites": [["Sr", "2a", 0, 0, 0], ["Dy", "4e", 0, 0, 0.1816], ["Al", "4e", 0, 0, 0.4036], ["O", "2b", 0, 0, 0.5], ["O", "4e", 0, 0, 0.2952], ["O", "8g", 0, 0.5, 0.1059]], "relaxed_in": "r²SCAN", "starting_structure": "a calculated one from the Open Quantum Materials Database"}, "ground_state": {"method": "r²SCAN", "program": "our DFT code", "energy_above_hull_meV_per_atom": 0, "magnetic_order_without_4f_moments": "none"}, "run_times": {"this_property": ["Our DFT code, r²SCAN single point with Bader charges (12 atoms, 288 k-points): 16 s on 4 vCPUs (AMD EPYC)."]}}